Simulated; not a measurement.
{"formula": "Ca3CuGe2", "space_group": "Pnma", "property": "electric field gradients and quadrupole couplings", "method": {"name": "r²SCAN", "program": "dft", "known_error": "In our tests on 74 crystals, 83 quadrupole couplings of various elements lay typically 10% from the measured ones, and within 25% four times in five, though small ones can be far off."}, "notes": ["The gradients are for atoms at rest. Vzz is the tensor's principal value of largest size. A coupling is the size of eQVzz/h, for the isotope's tabulated quadrupole moment Q (Stone, IAEA, INDC(NDS)-0833, 2021). A site's number counts its element's sites in the structure's order."], "caution": "Some of these results are doubtful; see the notes after them.", "values": {"sites": {"Ca1": {"Vzz_1e21_V_per_m2": 1.31, "asymmetry": 0.96, "isotope": "43Ca", "quadrupole_coupling_size_MHz": 1.29, "highest_NQR_line_MHz": 0.25}, "Ca2": {"Vzz_1e21_V_per_m2": -2.79, "asymmetry": 0.55, "isotope": "43Ca", "quadrupole_coupling_size_MHz": 2.75, "highest_NQR_line_MHz": 0.572}, "Ca3": {"Vzz_1e21_V_per_m2": 2.69, "asymmetry": 0.32, "isotope": "43Ca", "quadrupole_coupling_size_MHz": 2.66, "highest_NQR_line_MHz": 0.563}, "Cu": {"Vzz_1e21_V_per_m2": 7.66, "asymmetry": 0.04, "Vzz_axis": "at 88° to its shortest bond (to Ge)", "isotope": "63Cu", "quadrupole_coupling_size_MHz": 40.7, "highest_NQR_line_MHz": 20.4}, "Ge1": {"Vzz_1e21_V_per_m2": -5.74, "asymmetry": 0.77, "isotope": "73Ge", "quadrupole_coupling_size_MHz": 27.2, "highest_NQR_line_MHz": 4.31}, "Ge2": {"Vzz_1e21_V_per_m2": -3.03, "asymmetry": 1.0, "isotope": "73Ge", "quadrupole_coupling_size_MHz": 14.4, "highest_NQR_line_MHz": 2.19}}}, "structure": {"cell": {"a": 11.813, "b": 4.179, "c": 11.997}, "sites": [["Ca", "4c", 0.0562, 0.25, 0.1239], ["Ca", "4c", 0.2075, 0.25, 0.8032], ["Ca", "4c", 0.3829, 0.25, 0.0558], ["Cu", "4c", 0.1297, 0.25, 0.3703], ["Ge", "4c", 0.3019, 0.25, 0.4864], ["Ge", "4c", 0.4696, 0.25, 0.8142]], "relaxed_in": "r²SCAN", "starting_structure": "a calculated one from the Alexandria database"}, "ground_state": {"method": "r²SCAN", "program": "dft", "energy_above_hull_meV_per_atom": 35, "magnetic_order": "none"}, "notes_on_the_results": {"notes": ["Among the atoms of Cu, Vzz lies along 2 different directions.", "By Löwdin's projections, Cu's d orbitals hold 9.71 electrons, and dxy + dx²−y² − (dxz + dyz)/2 − dz² is −0.06, with z along the axis of Vzz. These counts move charge from anions to cations, so they compare only between sites with like neighbours, and to about 0.03 electron. A positive imbalance makes Vzz more positive, but uneven p orbitals, which aren't counted, often outweigh it.", "At Ca1, Ca2, Ca3, Ge1 and Ge2, a coarser mesh of k-points may change the gradient by up to a quarter, or by 0.04 × 10²¹ V/m² where it is small.", "Where the asymmetry is near 1, Vzz's sign and axis say little."]}, "run_times": {"this_property": ["r²SCAN single point with electric field gradients, 2 runs (24 atoms): 32 s (320 k-points) and 39 s (144 k-points) on 16 vCPUs.", "r²SCAN single point (24 atoms, 144 k-points): 61 s on 16 vCPUs (Intel Xeon).", "Together these used 35 vCPU-minutes."]}}